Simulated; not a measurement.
{"formula": "C6H12MgO14P2", "space_group": "P-1", "property": "refractive index and optical absorption", "method": {"name": "r²SCAN+rVV10 by independent particles, moved to HSE06's gap, without excitons, local fields, phonons or spin–orbit coupling", "program": "dft", "known_error": "In our tests on 54 crystals with direct gaps over 1.2 eV, it missed the refractive index measured below the gap by 3% on average, while Abbe numbers were about a quarter too high, and absorption near the edge was often only half the measured."}, "notes": ["Local fields would lower the index and the absorption most for light polarised perpendicular to its chains.", "Coordinates of k are in the reciprocal axes of the conventional cell.", "The remaining notes are on the crystal's structure and ground state.", "The gap in r²SCAN+rVV10 is typically 20 to 30% too narrow, by our tests."], "values": {"refractive_index_at_long_wavelengths": 1.62, "electronic_permittivity": 2.63, "refractive_index_at_589_nm": 1.64, "refractive_index_at_589_nm_by_polarisation": {"at 42° from c": 1.52, "at 45° from a": 1.64, "at 23° from b": 1.76}, "birefringence_at_long_wavelengths": 0.222, "birefringence_at_589_nm": 0.247, "abbe_number": 40, "onset_of_direct_absorption_at_1_per_μm_eV": 4.75, "onset_above_band_gap_eV": 0.03, "onset_of_direct_absorption_at_10_per_μm_eV": 4.92, "direct_absorption_at_589_nm_per_μm": 0, "efficiency_of_an_ideal_solar_cell_0.5_μm_thick_by_direct_absorption_percent": 0.0}, "structure": {"cell": {"a": 5.046, "b": 5.302, "c": 11.8, "alpha": 87.04, "beta": 88.69, "gamma": 86.47}, "sites": [["Mg", "1a", 0, 0, 0], ["H", "2i", 0.0604, 0.9954, 0.4005], ["H", "2i", 0.2127, 0.1545, 0.7996], ["H", "2i", 0.3022, 0.0626, 0.2839], ["H", "2i", 0.3783, 0.7563, 0.8361], ["H", "2i", 0.4515, 0.3053, 0.5551], ["H", "2i", 0.4408, 0.1263, 0.8883], ["C", "2i", -0.0195, 0.6417, 0.6744], ["C", "2i", 0.1358, 0.1261, 0.3364], ["C", "2i", 0.209, 0.5689, 0.5989], ["P", "2i", 0.2663, 0.4928, 0.1354], ["O", "2i", 0.0879, 0.5482, 0.2494], ["O", "2i", 0.1576, 0.2845, 0.0755], ["O", "2i", 0.2747, 0.7527, 0.0784], ["O", "2i", 0.2794, 0.0471, 0.8632], ["O", "2i", 0.2979, 0.3313, 0.6106], ["O", "2i", 0.3009, 0.7243, 0.5302], ["O", "2i", 0.4486, 0.5823, 0.8188]], "relaxed_in": "r²SCAN+rVV10", "starting_structure": "a measured one from the Crystallography Open Database"}, "ground_state": {"method": "r²SCAN+rVV10", "program": "dft", "energy_above_hull_meV_per_atom": 132, "magnetic_order": "none"}, "notes_on_the_results": {"notes": ["Every transition is moved up by 1.01 eV, which makes the least direct gap 4.72 eV, as in HSE06. That is also its band gap.", "The transition across r²SCAN+rVV10's least direct gap, at the zone-boundary point k = (0.5, 0.5, 0.5), is forbidden or nearly so: its Kane energy 2|p|²/m is under 0.01 eV. The first transition at that point whose mean Kane energy is 1 eV or more lies 2.17 eV higher.", "Some polarisation reaches 1 per μm at 4.74 eV, and each has done so by 5.72 eV. But they don't all reach it at once until 6.04 eV.", "Up to 12 eV, the mean ε₂, smoothed, has peaks of 2.1 at 5.3 eV, 2.1 at 7.0 eV and 1.8 at 8.6 eV.", "The onsets share the error of HSE06's gap. In our tests on crystals other than halides to which it gave 4 to 6 eV, HSE06 missed 14 measured band gaps by 0.4 eV on average, nearly always too narrow, and 28 edges of absorption by as much, either way.", "The remaining notes are on the crystal's structure and ground state.", "Its volume ends 6% smaller than in the measured structure from which it began. The calculation leaves out thermal and zero-point expansion."]}, "run_times": {"this_property": ["HSE06 single point with band energies (35 atoms, 16 k-points, bands at 4 k-points): 21 s on 16 vCPUs (AMD EPYC).", "r²SCAN+rVV10 single point with independent-particle optics, 2 runs (35 atoms, 60 k-points): 18 s (1 k-point for the optics, 52 empty bands) and 4.4 min (80 empty bands) on 16 vCPUs (AMD EPYC).", "Together these used 80 vCPU-minutes."]}}